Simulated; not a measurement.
{"formula": "LiAsF6·H2O", "space_group": "Imma", "property": "refractive index and optical absorption", "method": {"name": "r²SCAN by independent particles, moved to HSE06's gap, without excitons, local fields, phonons or spin–orbit coupling", "program": "dft", "known_error": "In our tests on 54 crystals with direct gaps over 1.2 eV, it missed the refractive index measured below the gap by 3% on average, while Abbe numbers were about a quarter too high, and absorption near the edge was often only half the measured."}, "notes": ["The onsets share the error of HSE06's gap. In our tests on 19 crystals other than halides to which it gave over 6 eV, HSE06 missed the measured gap, mostly an edge of absorption, by 0.65 eV on average, and was usually too narrow.", "The remaining notes are on the crystal's structure and ground state.", "The gap of a halide in r²SCAN is typically 25 to 35% too narrow, by our tests."], "caution": "Some of these results are doubtful; see the notes after them.", "values": {"refractive_index_at_long_wavelengths": 1.4, "electronic_permittivity": 1.97, "refractive_index_at_589_nm": 1.41, "refractive_index_at_589_nm_by_polarisation": {"along a": 1.4, "along b": 1.42, "along c": 1.41}, "birefringence_at_long_wavelengths": 0.016, "birefringence_at_589_nm": 0.015, "abbe_number": 98, "onset_of_direct_absorption_at_1_per_μm_eV": 7.28, "onset_above_band_gap_eV": 0.18, "onset_of_direct_absorption_at_10_per_μm_eV": 7.83, "direct_absorption_at_589_nm_per_μm": 0, "efficiency_of_an_ideal_solar_cell_0.5_μm_thick_by_direct_absorption_percent": 0.0}, "structure": {"cell": {"a": 7.406, "b": 10.491, "c": 6.13}, "sites": [["Li", "4c", 0.25, 0.25, 0.25], ["H", "8h", 0, 0.1766, 0.5142], ["As", "4a", 0, 0, 0], ["O", "4e", 0, 0.25, 0.418], ["F", "8h", 0, 0.0293, 0.7221], ["F", "16j", 0.1663, 0.1157, 0.035]], "relaxed_in": "r²SCAN", "starting_structure": "a measured one from the Crystallography Open Database"}, "ground_state": {"method": "r²SCAN", "program": "dft", "energy_above_hull_meV_per_atom": 0, "magnetic_order": "none"}, "notes_on_the_results": {"notes": ["Every transition is moved up by 1.42 eV, which makes the least direct gap 7.10 eV, as in HSE06. That is also its band gap.", "The transition across r²SCAN's least direct gap, at Γ, is forbidden or nearly so: its Kane energy 2|p|²/m is under 0.01 eV. The first transition at that point whose mean Kane energy is 1 eV or more lies 1.58 eV higher.", "Some polarisation reaches 1 per μm at 7.25 eV, but from 8.31 to 8.64 eV none does, and only at 8.69 eV do they all. By axis, it is first reached at 7.25 eV along a, 7.69 eV along b and 8.65 eV along c. In between, the strongest absorption falls back to 0.26 per μm, at 8.36 eV.", "Up to 14 eV, the mean ε₂, smoothed, has peaks of 0.38 at 7.9 eV, 1.4 at 9.6 eV, 0.18 at 11.3 eV and 2.5 at 13.6 eV.", "A weaker band lies below the main absorption, and the onset at 1 per μm may be either's."]}, "run_times": {"this_property": ["HSE06 single point with band energies (22 atoms, 3×3×3 k-mesh, bands at 5 k-points): 16 s on 16 vCPUs (AMD EPYC).", "r²SCAN single point with independent-particle optics, 2 runs (22 atoms, 72 k-points): 14 s (1 k-point for the optics, 41 empty bands) and 3.6 min (60 empty bands) on 4 vCPUs (AMD EPYC).", "Together these used 20 vCPU-minutes."]}}